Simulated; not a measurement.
{"formula": "Fe2Si", "space_group": "P-3m1", "property": "electric field gradients and quadrupole couplings", "method": {"name": "r²SCAN", "program": "dft", "known_error": "In our tests on 74 crystals, none a known magnet or with a U, 83 quadrupole couplings lay typically 10% from the measured ones, but small ones can be far off, and in four salts with nearly degenerate d orbitals Fe's Mössbauer splittings were mostly 1.6 to 3 times too large."}, "notes": ["The gradients are for atoms at rest. Vzz is the tensor's principal value of largest size. A site's number counts its element's sites in the structure's order.", "The gradients are those of the magnetic state, whose order, uneven filling of the orbitals or slight distortion can give a site a gradient or an asymmetry that the structure's symmetry forbids. Where it makes a site's atoms differ, the largest is given.", "The remaining notes are on the crystal's structure and ground state.", "r²SCAN puts the magnetic metals Cr, Fe and Co too low in energy beside many of their compounds, so one that has been made can seem unstable, most of all where that element is among its competing phases.", "r²SCAN can give a metal moments that are too large, or that the real one lacks, and can choose the wrong order."], "caution": "Some of these results are doubtful; see the notes after them.", "values": {"sites": {"Fe1": {"Vzz_1e21_V_per_m2": 0.1, "asymmetry": 0.0, "Vzz_axis": "along c (towards a neighbouring Fe)"}, "Fe2": {"Vzz_1e21_V_per_m2": -0.81, "asymmetry": 0.0, "Vzz_axis": "along c (towards a neighbouring Fe)"}, "Fe3": {"Vzz_1e21_V_per_m2": 1.89, "asymmetry": 0.0, "Vzz_axis": "along c (towards a neighbouring Si)"}, "Si": {"Vzz_1e21_V_per_m2": 0.79, "asymmetry": 0.0}}}, "structure": {"cell": {"a": 3.898, "c": 4.813}, "sites": [["Fe", "1a", 0, 0, 0], ["Fe", "1b", 0, 0, 0.5], ["Fe", "2d", "1/3", "2/3", 0.1789], ["Si", "2d", "1/3", "2/3", 0.6797]], "relaxed_in": "r²SCAN", "starting_structure": "a calculated one from the Materials Project"}, "ground_state": {"method": "r²SCAN", "program": "dft", "energy_above_hull_meV_per_atom": 28, "magnetic_order": "antiferromagnetic"}, "notes_on_the_results": {"notes": ["At Fe1, a coarser mesh of k-points changes the gradient by 12%.", "By Löwdin's projections, Fe1's d orbitals hold 6.65 electrons, and dxy + dx²−y² − (dxz + dyz)/2 − dz² is +0.02, with z along the axis of Vzz; Fe2's d orbitals hold 7.16 electrons, and dxy + dx²−y² − (dxz + dyz)/2 − dz² is +0.06, with z along the axis of Vzz; Fe3's d orbitals hold 7.12 electrons, and dxy + dx²−y² − (dxz + dyz)/2 − dz² is +0.02, with z along the axis of Vzz. These counts move charge from anions to cations, so they compare only between sites with like neighbours, and to about 0.03 electron. A positive imbalance makes Vzz more positive, but uneven p orbitals, which aren't counted, often outweigh it.", "At Si, a coarser mesh of k-points may change the gradient by up to a quarter, or by 0.04 × 10²¹ V/m² where it is small."]}, "run_times": {"this_property": ["r²SCAN single point with electric field gradients, 2 runs (12 atoms, spin-polarised): 23 s (845 k-points) and 38 s (1,792 k-points) on 16 vCPUs.", "r²SCAN single point (12 atoms, 845 k-points, spin-polarised): 16 s on 16 vCPUs (AMD EPYC).", "Together these used 21 vCPU-minutes."]}}